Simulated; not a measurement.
{"formula": "BaGeF6", "space_group": "R-3m", "property": "refractive index and optical absorption", "method": {"name": "r²SCAN by independent particles, moved to HSE06's gap, without excitons, local fields, phonons or spin–orbit coupling", "program": "dft", "known_error": "In our tests on 54 crystals with direct gaps over 1.2 eV, it missed the refractive index measured below the gap by 3% on average, while Abbe numbers were about a quarter too high, and absorption near the edge was often only half the measured."}, "notes": ["The onsets rest on HSE06's gap, which is too narrow in such halides, and leave out excitons, which lower a real edge and so take back part of that error. In our tests on five, that gap lay from 1.5 eV under the measured edge of absorption to 0.3 above it.", "The remaining notes are on the crystal's structure and ground state.", "The gap of a halide in r²SCAN is typically 25 to 35% too narrow, by our tests."], "values": {"refractive_index_at_long_wavelengths": 1.49, "electronic_permittivity": 2.21, "refractive_index_at_589_nm": 1.49, "refractive_index_at_589_nm_by_polarisation": {"across c": 1.49, "along c": 1.5}, "birefringence_at_long_wavelengths": 0.018, "birefringence_at_589_nm": 0.018, "abbe_number": 110, "onset_of_direct_absorption_at_1_per_μm_eV": 9.18, "onset_above_band_gap_eV": 0.61, "onset_of_direct_absorption_at_10_per_μm_eV": 9.67, "direct_absorption_at_589_nm_per_μm": 0, "efficiency_of_an_ideal_solar_cell_0.5_μm_thick_by_direct_absorption_percent": 0.0}, "structure": {"cell": {"a": 7.341, "c": 7.108}, "sites": [["Ba", "3a", 0, 0, 0], ["Ge", "3b", 0, 0, 0.5], ["F", "18h", 0.1137, 0.8863, 0.6515]], "relaxed_in": "r²SCAN", "starting_structure": "a measured one from the Crystallography Open Database"}, "ground_state": {"method": "r²SCAN", "program": "dft", "energy_above_hull_meV_per_atom": 0, "magnetic_order": "none"}, "notes_on_the_results": {"notes": ["Every transition is moved up by 1.50 eV, which makes the least direct gap 8.56 eV, as in HSE06. That is also its band gap.", "The transition across r²SCAN's least direct gap, at Γ, is forbidden or nearly so: its Kane energy 2|p|²/m is under 0.01 eV. The first transition at that point whose mean Kane energy is 1 eV or more lies 0.61 eV higher.", "Direct absorption that is under 1 per μm, but can still matter in a thick piece, begins at the least direct gap of 8.56 eV.", "Some polarisation reaches 1 per μm at 9.17 eV, and at 9.51 eV all of them do, a spread of 0.34 eV. By axis, it is first reached at 9.17 eV across c and 9.51 eV along c.", "Up to 16 eV, the mean ε₂, smoothed, has peaks of 1.5 at 10.9 eV and 4.0 at 13.5 eV."]}, "run_times": {"this_property": ["HSE06 single point (8 atoms, 54 k-points): 14 s on 16 vCPUs (AMD EPYC).", "r²SCAN single point with independent-particle optics, 2 runs (8 atoms, 160 k-points): 4 s (1 k-point for the optics, 24 empty bands) and 93 s (33 empty bands) on 4 vCPUs (AMD EPYC).", "Together these used 10 vCPU-minutes."]}}